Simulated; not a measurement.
{"title": "On amorphous SiO₂ with 1.4 free OH per nm², SF₄ hands one F to one Si atom, while the rest of it bonds to an O atom", "sort": "barrier of a ligand's transfer to an oxide", "process": "A model of a step in thermal atomic layer etching. Materials and reagents are varied systematically, so this pair needn't be a known or workable etch.", "equation": "O* + SF₄ → O–SF₃* + F*", "notation": "A star marks what is bound to the surface. Each gas is the one written molecule, though some would condense or form dimers, as those of Al and Ga do strongly.", "surface": "amorphous SiO₂ with 1.4 free OH per nm². The reacting atom is one of the top Si atoms, chosen for its low coordination. It starts with 4 O as neighbours. Only paths that hand the ligand to that atom were searched.", "series": [{"series": "On oxides, SF₄ hands one F to a metal atom, while the rest of it bonds to an O atom", "what_changes": "the surface", "here": "amorphous SiO₂ with 1.4 free OH per nm²"}, {"series": "On amorphous SiO₂ with 1.4 free OH per nm², a reagent hands one F to one Si atom, while the rest of it bonds to an O atom", "what_changes": "the reagent", "here": "SF₄"}, {"series": "On amorphous SiO₂ with 1.4 free OH per nm², MF₄ hands one F to one Si atom, while the rest of it bonds to an O atom", "what_changes": "the central atom M", "here": "S"}], "method": {"slab": "The slab was cut from a glass that the learned potential PET-MAD-S 1.6 quenched from the melt, and that r²SCAN+rVV10 relaxed to zero stress. Its lower part is held, and the cut bonds there are capped with H or OH. That potential chose which silanols to condense, and annealed the top, and r²SCAN+rVV10 then chose among several forms. For this record DFT relaxed all but the 34 held atoms of the slab's 95 (Si₂₉H₈O₅₈), in a periodic cell of 12.05 by 12.04 Å at 91° (1.45 nm²) that is 27.5 Å high.", "dft": "Plane-wave PAW DFT, with a cutoff of 570 eV (around which the plane waves fade out), the Γ point alone, Gaussian smearing of 0.02 eV and a dipole correction. Each gas is one molecule in a box, at the same cutoff. Structures were converged on r²SCAN+rVV10's own forces, to 0.03 eV/Å unless a doubt says otherwise, by our optimiser, in which a learned potential only chooses the next point. Each energy is then a single point with a search for lower electronic states, magnetic ones included. The values in HSE06-D3(BJ), rev-vdW-DF2, RPBE and ωB97M-V are such single points on r²SCAN+rVV10's structures, and not those methods' own minima or saddles. RPBE has no dispersion term, so can put a state that dispersion binds, as it does a large adsorbed molecule, far too high.", "search": "Paths were searched with the potential PET-MAD (PET-MAD-S 1.6, learned from r²SCAN without spin), with D3(BJ) added. From 16 choices of reacting atoms it relaxed 224 poses with the bonds half made, tried to climb from 32 of them to saddles, and drove the bonds from 20 other starts, and found 29 paths, repeats included. The choices were of these sorts: S goes to a terminal O of the same Si atom; S goes to a bridging O of the same Si atom. 6 of the lowest paths were then tried in DFT. The record gives one that runs downhill from the gas if there is one, and otherwise the lowest, preferring those without side reactions. Each saddle has a negative curvature in DFT, and was followed down on both sides. A lower path, or another reaction altogether, may exist. Any barrier between the gas and the path's start wasn't searched for in DFT.", "zero_point_terms": "They are harmonic, from the vibrations of 12 atoms at and around the reacting bonds, with all the others held.", "warnings": "The optimiser's points go through the program's interface for dynamics, which can warn of a trajectory's energy whenever the search jumps to an unrelated structure. A real change of electronic state at a given structure shows against its single point, and is then listed as a doubt."}, "known_errors": ["This sort of step hasn't been checked against measurements on surfaces.", "A search with twice the effort and another seed led DFT to a highest saddle or a product over 0.1 eV lower in 8 of 28 repeated cases (by up to 1.19 eV), and to another sort of outcome in 3. On bare oxides alone, it found a lower one in 4 of 7. A finer k-mesh changed 14 cases' energies by 0.003 eV on average (0.4% of their mean size), and by at most 0.01.", "Molecules and crystals passed our check of the changes between like cases, against measured or tabulated enthalpies, which include the vibrations that these energies lack. r²SCAN+rVV10's mean errors, with their shares of the enthalpies' mean size, were 0.17 eV (5%) for 19 sublimations of halides, 0.10 eV (9%) for 13 gaseous dimers and adducts, 0.31 eV (33%) for 9 gas reactions that each exchange two to four F for Cl (half of it from InF₃ alone) and 0.33 eV (35%) for 4 reactions that form gaseous acetylacetonates. In the first two groups its values mostly lie above the enthalpies. On r²SCAN+rVV10's structures the four shares were 4, 8, 50 and 52% in HSE06-D3(BJ); 11, 10, 39 and 46% in rev-vdW-DF2; 43, 42, 41 and 53% in RPBE; 4, 5, 35 and 24% in ωB97M-V.", "Energies are electronic ones, extrapolated to no smearing, with no zero-point, thermal or entropy terms and no spin–orbit coupling. They hold for this slab and coverage, and the slab's size wasn't varied for this case.", "Products in which the halogen has also taken the site of one of the surface's O weren't sought, so the series leave out the few that turned up. "], "doubts": ["This is one patch of 1.5 nm² of one glass, whose sites differ from each other and from other patches'. It has strained small rings, and hollows about 5 Å deep. Its two silanols are a vicinal pair, with no hydrogen bond. One top Si is strongly flattened, and may be unusually reactive.", "The reacting Si is in a strained three-membered ring, so it's probably more reactive than most of a silica surface.", "Some of these results are doubtful; see the notes after them."], "reacting_bonds": {"site_and_mechanism": "S goes to a bridging O of the same Si atom", "bonds_to_form": ["F98–Si79", "S96–O80"], "bonds_to_break": ["S96–F98"], "bonds_free_to_break_or_stay": ["O80–Si79"]}, "outcome": "Two saddles were found on the path.", "values": [{"quantity": "barrier", "definition": "The energy of saddle 1 less that of the adsorbed complex. It's the path's largest rise from a minimum to a later saddle. The path itself starts 0.09 eV above the latter, and no barrier between those two was calculated. Each method takes its own largest such value, among the sound states that it calculated, so in ωB97M-V it's from the adsorbed complex to saddle 2.", "eV": {"r²SCAN+rVV10": 0.52, "HSE06-D3(BJ)": 0.69, "rev-vdW-DF2": 0.61, "RPBE": 1.18, "ωB97M-V": 0.56}, "agreement": "The slab's 4 methods with dispersion span 0.17 eV, or 33% of r²SCAN+rVV10's value.", "zero_point_term_to_add_eV": {"r²SCAN+rVV10": 0.02}}, {"quantity": "saddle's energy from the gas", "definition": "The energy of saddle 1 less that of the reactants apart. It's negative where the saddle lies below the gas's level. Each method takes its own largest such value, among the sound states that it calculated, so in ωB97M-V it's from the reactants apart to saddle 2.", "eV": {"r²SCAN+rVV10": -0.02, "HSE06-D3(BJ)": 0.24, "rev-vdW-DF2": 0.18, "RPBE": 1.35, "ωB97M-V": 0.08}, "agreement": "The slab's 4 methods with dispersion lie on both sides of zero, and span 0.26 eV.", "zero_point_term_to_add_eV": {"r²SCAN+rVV10": 0.04}}, {"quantity": "reverse barrier", "definition": "The energy of saddle 1 less that of the path's end. It's the largest such rise on the way back from the path's end. Each method takes its own largest such value, among the sound states that it calculated, so in ωB97M-V it's from the path's end to saddle 2.", "eV": {"r²SCAN+rVV10": 1.8, "HSE06-D3(BJ)": 1.99, "rev-vdW-DF2": 1.66, "RPBE": 2.07, "ωB97M-V": 1.79}, "agreement": "The slab's 4 methods with dispersion span 0.33 eV, or 18% of r²SCAN+rVV10's value.", "zero_point_term_to_add_eV": {"r²SCAN+rVV10": -0.02}}, {"quantity": "largest rise", "definition": "Each method's own largest rise from one state to a later one, between the reactants and the products, among the states that it calculated. In r²SCAN+rVV10 it's from the adsorbed complex to saddle 1.", "eV": {"r²SCAN+rVV10": 0.52, "HSE06-D3(BJ)": 0.69, "rev-vdW-DF2": 0.61, "RPBE": 1.35, "ωB97M-V": 0.56}, "agreement": "The slab's 4 methods with dispersion span 0.17 eV, or 33% of r²SCAN+rVV10's value.", "zero_point_term_to_add_eV": {"r²SCAN+rVV10": 0.02}}, {"quantity": "adsorption energy", "definition": "The energy of the adsorbed complex less that of the reactants apart. It's negative where the gas binds, before it reacts. Only places near the reacting sites were searched.", "eV": {"r²SCAN+rVV10": -0.54, "HSE06-D3(BJ)": -0.45, "rev-vdW-DF2": -0.43, "RPBE": 0.18, "ωB97M-V": -0.49}, "agreement": "The slab's 4 methods with dispersion agree on the sign, and span 0.11 eV, or 20% of r²SCAN+rVV10's value. RPBE, without dispersion, has the opposite sign to r²SCAN+rVV10.", "zero_point_term_to_add_eV": {"r²SCAN+rVV10": 0.02}}, {"quantity": "reaction energy", "definition": "The energy of the path's end less that of the reactants apart. It's negative where the step releases energy. The product is the minimum in which this path ends, and may not be the lowest.", "eV": {"r²SCAN+rVV10": -1.81, "HSE06-D3(BJ)": -1.75, "rev-vdW-DF2": -1.48, "RPBE": -0.72, "ωB97M-V": -1.72}, "agreement": "The slab's 4 methods with dispersion agree on the sign, and span 0.33 eV, or 18% of r²SCAN+rVV10's value. RPBE, without dispersion, has the same sign as r²SCAN+rVV10.", "zero_point_term_to_add_eV": {"r²SCAN+rVV10": 0.06}}], "rate_constants": {"about": "log₁₀ of rates in s⁻¹ over one saddle at one site, by harmonic transition-state theory. Each takes its method's energies, and r²SCAN+rVV10's quantum vibrations of the atoms that the zero-point terms cover, with those under 50 cm⁻¹ raised to that. The spread is that of the methods with dispersion. It isn't the whole error, since tunnelling, other paths, anharmonic motion and the other atoms' entropy are left out. None is given where a barrier is too low for the theory, or from a molecule that the method binds by under 3kT. They haven't been checked against measurements, and aren't rates of growth or etching.", "tables": [{"of": "From the gas over saddle 1. It's for a free site and an ideal gas at 1 Torr, and holds while adsorbed molecules mostly desorb again. None is given where they would mostly fill the site. In ωB97M-V another of the path's rises is larger, so there the step can be slower than this.", "rates": [{"celsius": 150, "log10_per_second": {"r²SCAN+rVV10": -0.4, "HSE06-D3(BJ)": -3.4, "rev-vdW-DF2": -2.7, "RPBE": -16.7, "ωB97M-V": -1.0}, "spread_in_decades": 3.0}, {"celsius": 250, "log10_per_second": {"r²SCAN+rVV10": -0.3, "HSE06-D3(BJ)": -2.7, "rev-vdW-DF2": -2.1, "RPBE": -13.5, "ωB97M-V": -0.8}, "spread_in_decades": 2.4}, {"celsius": 350, "log10_per_second": {"r²SCAN+rVV10": -0.2, "HSE06-D3(BJ)": -2.2, "rev-vdW-DF2": -1.7, "RPBE": -11.2, "ωB97M-V": -0.6}, "spread_in_decades": 2.0}]}, {"of": "From the adsorbed complex over saddle 1. The molecule can desorb instead, so this doesn't rank gases by how readily they react. In ωB97M-V another of the path's rises is larger, so there the step can be slower than this.", "rates": [{"celsius": 150, "log10_per_second": {"r²SCAN+rVV10": 5.1, "HSE06-D3(BJ)": 3.1, "rev-vdW-DF2": 4.0, "RPBE": null, "ωB97M-V": 5.0}, "spread_in_decades": 2.0}, {"celsius": 250, "log10_per_second": {"r²SCAN+rVV10": 6.3, "HSE06-D3(BJ)": 4.6, "rev-vdW-DF2": 5.4, "RPBE": null, "ωB97M-V": 6.2}, "spread_in_decades": 1.7}, {"celsius": 350, "log10_per_second": {"r²SCAN+rVV10": 7.1, "HSE06-D3(BJ)": 5.7, "rev-vdW-DF2": 6.3, "RPBE": null, "ωB97M-V": 7.0}, "spread_in_decades": 1.4}]}, {"of": "Backwards from the path's end over saddle 1. In ωB97M-V another of the path's rises is larger, so there the step can be slower than this.", "rates": [{"celsius": 150, "log10_per_second": {"r²SCAN+rVV10": -9.1, "HSE06-D3(BJ)": -11.4, "rev-vdW-DF2": -7.5, "RPBE": -12.4, "ωB97M-V": -8.6}, "spread_in_decades": 3.9}, {"celsius": 250, "log10_per_second": {"r²SCAN+rVV10": -5.1, "HSE06-D3(BJ)": -6.9, "rev-vdW-DF2": -3.7, "RPBE": -7.7, "ωB97M-V": -4.6}, "spread_in_decades": 3.2}, {"celsius": 350, "log10_per_second": {"r²SCAN+rVV10": -2.3, "HSE06-D3(BJ)": -3.8, "rev-vdW-DF2": -1.2, "RPBE": -4.5, "ωB97M-V": -1.9}, "spread_in_decades": 2.6}]}]}, "states": {"about": "All of these are r²SCAN+rVV10's, unless a key names another method. An atom's number is its place in the cell, and a bonded neighbour is any atom within about 1.3 times the sum of the covalent radii, which at a saddle can be a mere contact. Energies count from the surface before the step, with any arriving gas far away. An imaginary wavenumber is from DFT's curvature along a direction that the optimiser's model gave, so its size is a lower limit. Stiff vibrations are the harmonic ones above 1300 cm⁻¹, of the atoms around the reacting bonds alone. A slab's gap and edges are those of the whole thin slab at its k-points, surface states and underside included, so they aren't the material's own. Where a molecule has no bound empty level, its LUMO is a state of its box. The dipole is the whole cell's, and is positive where its positive end is on top.", "in_order": [{"state": "the surface before the step", "is": "a minimum", "lengths_Å": {"O80–Si79": 1.67}, "stiff_vibrations_per_cm": [3892], "bonded_neighbours_Å": {"Si79": "O94 1.62, O70 1.62, O68 1.65, O80 1.67", "O80": "Si75 1.67, Si79 1.67"}, "bader_charges_e": {"Si79": 3.34, "O80": -1.67}, "gap_eV": {"r²SCAN+rVV10": 5.78, "HSE06-D3(BJ)": 6.88}, "band_edges_from_the_vacuum_eV": {"r²SCAN+rVV10": {"highest_filled": -7.85, "lowest_empty": -2.07}, "HSE06-D3(BJ)": {"highest_filled": -8.77, "lowest_empty": -1.89}}, "dipole_e_Å": -0.31}, {"state": "the arriving gas", "is": "a molecule of SF₄", "lengths_Å": {"S96–F98": 1.66}, "bonded_neighbours_Å": {"S96": "F99 1.56, F100 1.56, F98 1.66, F97 1.66", "F98": "S96 1.66"}, "bader_charges_e": {"S96": 2.69, "F98": -0.66}, "homo_lumo_gap_eV": {"r²SCAN+rVV10": 5.68, "HSE06-D3(BJ)": 7.03}}, {"state": "the adsorbed complex", "is": "a minimum off the path, the lowest that was found with the gas whole, which may lie at another site", "energy_eV": -0.54, "lengths_Å": {"S96–F98": 1.66, "F97–H92": 1.88, "S96–O66": 2.79}, "stiff_vibrations_per_cm": [3893], "bonded_neighbours_Å": {"O66": "Si57 1.67, Si71 1.68", "H92": "O91 0.96", "S96": "F100 1.56, F99 1.57, F98 1.66, F97 1.72", "F97": "S96 1.72", "F98": "S96 1.66"}, "bader_charges_e": {"O66": -1.65, "H92": 0.64, "S96": 2.65, "F97": -0.66, "F98": -0.66, "sum over the atoms from the gas": -0.04}, "gap_eV": {"r²SCAN+rVV10": 4.97, "HSE06-D3(BJ)": 6.38}, "dipole_e_Å": -0.39}, {"state": "the path's start", "is": "a minimum", "energy_eV": -0.44, "lengths_Å": {"F98–Si79": 3.45, "S96–O80": 3.94, "S96–F98": 1.7, "O80–Si79": 1.66}, "other_bonds_since_the_reactants": "O50–Si71 formed"}, {"state": "saddle 1", "is": "a saddle", "energy_eV": -0.02, "lengths_Å": {"F98–Si79": 2.03, "S96–O80": 2.78, "S96–F98": 1.94, "O80–Si79": 1.74}, "angles_deg": {"S96–F98–Si79": 115, "O80–Si79–F98": 79, "F98–S96–O80": 58, "Si79–O80–S96": 93}, "imaginary_wavenumber_per_cm": 122, "stiff_vibrations_per_cm": [3856], "bonded_neighbours_Å": {"Si79": "O94 1.65, O68 1.66, O70 1.68, O80 1.74, F98 2.03", "O80": "Si75 1.64, Si79 1.74", "S96": "F100 1.53, F99 1.55, F97 1.61, F98 1.94", "F98": "S96 1.94, Si79 2.03"}, "bader_charges_e": {"Si79": 3.33, "O80": -1.64, "S96": 2.7, "F98": -0.71, "sum over the atoms from the gas": -0.05}, "gap_eV": {"r²SCAN+rVV10": 4.47, "HSE06-D3(BJ)": 5.85}, "dipole_e_Å": -0.37, "other_bonds_since_the_reactants": "O50–Si71 formed"}, {"state": "intermediate 1", "is": "a minimum", "energy_eV": -0.03, "lengths_Å": {"F98–Si79": 1.82, "S96–O80": 2.73, "S96–F98": 2.06, "O80–Si79": 1.79}, "other_bonds_since_the_reactants": "O50–Si71 formed"}, {"state": "saddle 2", "is": "a saddle", "energy_eV": -0.02, "lengths_Å": {"F98–Si79": 1.73, "S96–O80": 2.48, "S96–F98": 2.14, "O80–Si79": 1.89}, "angles_deg": {"S96–F98–Si79": 115, "O80–Si79–F98": 81, "F98–S96–O80": 61, "Si79–O80–S96": 96}, "imaginary_wavenumber_per_cm": 26, "stiff_vibrations_per_cm": [3835], "bonded_neighbours_Å": {"Si79": "O94 1.64, O68 1.66, O70 1.72, O80 1.89, F98 1.73", "O80": "Si75 1.62, Si79 1.89", "S96": "F99 1.54, F100 1.55, F97 1.58, F98 2.14", "F98": "Si79 1.73, S96 2.14"}, "bader_charges_e": {"Si79": 3.34, "O80": -1.57, "S96": 2.7, "F98": -0.8, "sum over the atoms from the gas": -0.11}, "gap_eV": {"r²SCAN+rVV10": 4.12, "HSE06-D3(BJ)": 5.41}, "dipole_e_Å": -0.24, "other_bonds_since_the_reactants": "O50–Si71 formed"}, {"state": "the path's end", "is": "a minimum", "energy_eV": -1.81, "lengths_Å": {"F98–Si79": 1.59, "S96–O80": 1.73, "S96–F98": 2.96, "O80–Si79": 3.35}, "stiff_vibrations_per_cm": [3755], "bonded_neighbours_Å": {"Si79": "F98 1.59, O70 1.61, O94 1.61, O68 1.63", "O80": "Si75 1.64, S96 1.73", "S96": "F99 1.56, F97 1.57, F100 1.68, O80 1.73", "F98": "Si79 1.59"}, "bader_charges_e": {"Si79": 3.35, "O80": -1.39, "S96": 2.59, "F98": -0.88, "sum over the atoms from the gas": -0.31}, "gap_eV": {"r²SCAN+rVV10": 4.76, "HSE06-D3(BJ)": 6.18}, "dipole_e_Å": -0.52, "other_bonds_since_the_reactants": "O50–Si71 formed"}]}, "structures": {"about": "Positions in Å of the reacting groups and the atoms that hold them, with the vacuum along +z. The minima and saddles are r²SCAN+rVV10's. The slab is periodic in its plane, so two bonded atoms may be printed a cell apart.", "the path's start": "O68 11.66 6.09 13.28; O70 9.74 5.98 15.08; Si75 13.14 8.57 14.39; Si79 11.33 6.29 14.89; O80 12.03 7.74 15.31; O94 12.15 5.21 15.78; S96 8.68 9.70 16.04; F97 8.33 10.49 17.47; F98 8.91 8.75 14.66; F99 9.16 8.48 16.89; F100 7.16 9.39 15.93", "saddle 1": "O68 11.63 6.25 13.24; O70 9.78 5.62 15.08; Si75 13.20 8.59 14.41; Si79 11.24 6.42 14.85; O80 12.15 7.80 15.40; O94 12.17 5.37 15.71; S96 9.87 9.33 15.79; F97 9.67 10.46 16.92; F98 9.93 7.93 14.46; F99 9.77 8.20 16.86; F100 8.39 9.39 15.41", "saddle 2": "O68 11.70 6.24 13.38; O70 9.76 5.42 14.92; Si75 13.25 8.62 14.41; Si79 11.12 6.47 14.92; O80 12.23 7.91 15.45; O94 11.90 5.62 16.09; S96 10.36 9.45 16.02; F97 10.71 10.65 16.98; F98 9.97 7.75 14.78; F99 10.33 8.43 17.17; F100 8.84 9.69 16.03", "the path's end": "O68 11.53 5.97 13.13; O70 9.55 5.04 14.73; Si75 13.26 8.72 14.60; Si79 10.83 6.01 14.61; O80 12.70 8.36 16.09; O94 11.87 5.61 15.77; S96 11.45 9.27 16.87; F97 12.53 9.79 17.88; F98 10.30 7.50 14.78; F99 11.04 7.93 17.58; F100 10.30 10.02 17.83"}, "notes_on_the_results": {"doubts": ["By the path's end, O50–Si71 formed too. The equation doesn't show that, and the energies include it."]}, "run_times": ["search for a molecule's low forms with the learned potential OrbMol-v2 (5 atoms): 15 s on 8 vCPUs (AMD EPYC).", "search for the step's paths with the learned potential PET-MAD and D3(BJ) (100 atoms): 4,038 s on 16 vCPUs (AMD EPYC).", "r²SCAN+rVV10 relaxation, with the learned potential PET-MAD choosing the steps, 9 runs (95 to 100 atoms): 41 to 186 s each on 16 vCPUs (AMD EPYC, Intel Xeon).", "r²SCAN+rVV10 single point, with a search for lower electronic states, 14 runs (95 to 100 atoms): 51 to 145 s each on 16 vCPUs (AMD EPYC, Intel Xeon).", "r²SCAN+rVV10 relaxation of a molecule in the DFT code, with the learned potential PET-MAD choosing the steps (5 atoms): 18 s on 8 vCPUs (AMD EPYC).", "r²SCAN+rVV10 single point of a molecule in the DFT code, with a search for lower electronic states (5 atoms): 20 s on 8 vCPUs (AMD EPYC).", "r²SCAN+rVV10 search for saddles and their ends in the DFT code, with the learned potential PET-MAD choosing the steps (100 atoms): 2,002 s on 16 vCPUs (AMD EPYC).", "search for the lowest product with the learned potential PET-MAD and D3(BJ) (100 atoms): 413 s on 16 vCPUs (AMD EPYC).", "rev-vdW-DF2 single point of a molecule in the DFT code, with a search for lower electronic states (5 atoms): 12 s on 8 vCPUs (AMD EPYC).", "RPBE single point of a molecule in the DFT code, with a search for lower electronic states (5 atoms): 6 s on 8 vCPUs (AMD EPYC).", "HSE06-D3(BJ) single point of a molecule in the DFT code, with a search for lower electronic states (5 atoms): 25 s on 8 vCPUs (AMD EPYC).", "ωB97M-V single point of a molecule in the DFT code, with a search for lower electronic states (5 atoms): 76 s on 8 vCPUs (AMD EPYC).", "rev-vdW-DF2 single point, with a search for lower electronic states (95 atoms): 103 s on 16 vCPUs (AMD EPYC).", "RPBE single point, with a search for lower electronic states (95 atoms): 34 s on 16 vCPUs (AMD EPYC).", "HSE06-D3(BJ) single point, with a search for lower electronic states (95 atoms): 13 s on one H200.", "ωB97M-V single point, with a search for lower electronic states (95 atoms): 26 s on one H200.", "rev-vdW-DF2 single points on 4 structures in the DFT code, with a search for lower electronic states (100 atoms): 202 s on 16 vCPUs (AMD EPYC).", "RPBE single points on 4 structures in the DFT code, with a search for lower electronic states (100 atoms): 128 s on 16 vCPUs (AMD EPYC).", "HSE06-D3(BJ) single points on 4 structures in the DFT code, with a search for lower electronic states (100 atoms): 61 s on one H200.", "ωB97M-V single points on 4 structures in the DFT code, with a search for lower electronic states (100 atoms): 126 s on one H200.", "r²SCAN+rVV10 force constants by finite differences in the DFT code, 5 runs (95 to 100 atoms): 533 to 1,835 s each on 16 vCPUs (AMD EPYC, Intel Xeon).", "r²SCAN+rVV10 force constants by finite differences in the DFT code (5 atoms): 120 s on 8 vCPUs (AMD EPYC)."]}